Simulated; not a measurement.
{"formula": "Na3PbF6", "space_group": "R3", "property": "refractive index and optical absorption", "method": {"name": "r²SCAN by independent particles, moved to HSE06's gap, without excitons, local fields, phonons or spin–orbit coupling", "program": "dft", "known_error": "We have no test on magnets, and in our tests on 54 other crystals with direct gaps over 1.2 eV, it missed the refractive index measured below the gap by 3% on average."}, "notes": ["The onsets share the error of HSE06's gap. We have no test on such magnets, and in our tests on 44 magnetic insulators of 3d metals HSE06 missed the measured gap by 0.7 eV on average.", "The remaining notes are on the crystal's structure and ground state.", "r²SCAN can choose the wrong magnetic order, or give one to a crystal that really has none."], "caution": "Some of these results are doubtful; see the notes after them.", "structure": {"cell": {"a": 5.818, "c": 14.976}, "sites": [["Na", "3a", 0, 0, 0], ["Na", "3a", 0, 0, 0.2136], ["Na", "3a", 0, 0, 0.499], ["Pb", "3a", 0, 0, 0.7123], ["F", "9b", 0.038, 0.3716, 0.7724], ["F", "9b", 0.0496, 0.6694, 0.2777]], "relaxed_in": "r²SCAN", "starting_structure": "a calculated one from the Alexandria database"}, "values": {"refractive_index_at_long_wavelengths": 1.65, "electronic_permittivity": 2.74, "refractive_index_at_589_nm": 1.38, "refractive_index_at_589_nm_by_polarisation": {"across c": 1.41, "along c": 1.33}, "birefringence_at_long_wavelengths": 0.086, "birefringence_at_589_nm": 0.187, "abbe_number": null, "onset_of_direct_absorption_at_1_per_μm_eV": 1.57, "onset_above_band_gap_eV": 0.29, "onset_of_direct_absorption_at_10_per_μm_eV": 1.57, "direct_absorption_at_589_nm_per_μm": 0, "efficiency_of_an_ideal_solar_cell_0.5_μm_thick_by_direct_absorption_percent": 6.1}, "ground_state": {"method": "r²SCAN", "program": "dft", "energy_above_hull_meV_per_atom": 64, "magnetic_order": "antiferromagnetic"}, "notes_on_the_results": {"notes": ["Every transition is moved up by 0.88 eV, which makes the least direct gap 1.57 eV, as in HSE06. The band gap in HSE06 is 1.28 eV, and without phonons nothing is absorbed between the two.", "The transition across r²SCAN's least direct gap is weak: its Kane energy 2|p|²/m is 0.16 eV, as a mean over polarisations (0.15 across c and 0.18 along c). No transition at that point up to 3.0 eV higher has a mean Kane energy of 1 eV. But absorption is strong just above that gap, so the transition across the least direct gap doesn't describe the edge.", "Up to 9 eV, the mean ε₂, smoothed by 0.1 eV, has peaks of 1.8 at 4.5 eV, 3.7 at 5.9 eV and 1.7 at 6.9 eV.", "The mean index rises by 0.3457 from 656 to 486 nm, for an Abbe number of 1.1, which doesn't count, since the crystal absorbs at or near those wavelengths.", "Sunlight (AM1.5G) offers 36.3 mA/cm² above the band gap of 1.28 eV, of which a film 500 nm thick on a mirror, with no reflection at its front, absorbs 7.1 by direct transitions. With only the radiative loss of a perfect absorber with that gap, a film's efficiency would be 6.1%. That is as uncertain as the absorption near the edge.", "The shift exceeds the gap that it corrects, so the strength of the absorption near the edge is uncertain. Where that absorption is strong, the index is uncertain too, even at long wavelengths. In a magnet one shift for all transitions is crude, and those within an ion's own shell, which colour many such crystals, are missing. If p, d or f levels of Pb form a band edge, spin–orbit coupling mixes them, which can brighten a weak or forbidden transition, though not one that parity forbids.", "The order of its spins splits polarisations that the given structure makes alike, so the spread of the onsets is unsure, and the birefringence may owe something to that order.", "The remaining notes are on the crystal's structure and ground state.", "In r²SCAN, a gap as narrow as this crystal's is often half the real one, or less.", "By the formula's charges, its Pb has a partly filled s shell, so in the real crystal those ions may split into two valences, and have no moments. In our tests the lowest forms of BaBiO₃, SrBiO₃ and BiO₂ had two Bi sites and no moments."]}, "run_times": {"this_property": ["HSE06 single point with band energies (20 atoms, 24 k-points, bands at 5 k-points, spin-polarised): 2.7 min on 16 vCPUs (Intel Xeon).", "r²SCAN single point with independent-particle optics (20 atoms, 350 k-points, 145 bands, k·p interpolation between the k-points, spin-polarised): 2.2 min on 16 vCPUs (AMD EPYC).", "r²SCAN single point with independent-particle optics (20 atoms, 350 k-points, 1 k-point for the optics, 27 empty bands, spin-polarised): 99 s on 16 vCPUs (AMD EPYC).", "Together these used 1.7 vCPU-hours."]}}